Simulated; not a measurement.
{"formula": "TiSnO4", "space_group": "Cmmm", "property": "quasiparticle band gap", "method": {"name": "G₀W₀ from r²SCAN with the DFT code's correction for the incomplete basis, without phonons or spin–orbit coupling, but for the values that name the coupling", "program": "The DFT code, with the basis correction from", "known_error": "In our tests on 28 compounds of Ti, V or Cr, G₀W₀ from r²SCAN with the basis correction and the self-energy's diagonal alone missed 9 measured band gaps by 0.3 eV on average (by 6% in the median) and by 0.9 at worst, and was too wide in 7 and too narrow in 2. It lay from 0.27 eV below to 2.61 eV above the 19 measured optical gaps, which excitons can lower, and differed from them by 32% in the median. Spin–orbit coupling was included in 24 of those tests."}, "notes": ["For the gap with spin–orbit coupling, each band edge is moved as the coupling moves it in r²SCAN.", "Excitons absorb light below this gap: by some tens of meV in a covalent semiconductor, by up to several tenths of an eV in an oxide, and by 1 to 4 eV where molecular ions or separate groups, such as NO₂⁻ or VO₄³⁻, hold them."], "structure": {"cell": {"a": 6.619, "b": 6.643, "c": 3.071}, "sites": [["Ti", "2a", 0, 0, 0], ["Sn", "2c", 0.5, 0, 0.5], ["O", "4g", 0.2969, 0, 0], ["O", "4j", 0, 0.1871, 0.5]], "relaxed_in": "r²SCAN", "starting_structure": "a calculated one from the Materials Project"}, "values": {"band_gap_eV": 3.51, "gap_type": "direct", "valence_top_at": "Γ", "conduction_bottom_at": "Γ", "least_direct_gap_eV": 3.51, "numerical_error_eV": 0.25, "quasiparticle_weight_at_valence_top": 0.74, "quasiparticle_weight_at_conduction_bottom": 0.76, "gap_between_the_same_states_in_r²SCAN_eV": 2.21, "gap_between_the_same_states_with_bare_exchange_eV": 14.5, "band_gap_with_spin_orbit_eV": 3.51, "least_direct_gap_with_spin_orbit_eV": 3.51}, "ground_state": {"method": "r²SCAN", "program": "dft", "energy_above_hull_meV_per_atom": 25, "band_gap_eV": 2.21, "band_gap_with_spin_orbit_eV": 2.21, "magnetic_order": "none"}, "notes_on_the_results": {"notes": ["On 108 k-points, with the screening and the empty bands cut off at 100 eV, G₀W₀'s gap is an unconverged 3.49 eV between the final edge states. Extrapolating the mesh, from 45 and 108 points, changes that by 0.00 eV. The DFT code's own correction for the incomplete basis, taken from two further runs on that finer mesh, one without it and one with it and with the program's own choice of bands and screening cutoff, changes it by +0.02 eV. The numerical error is about ±0.25 eV, mostly from the basis. The basis's share of that error isn't measured for this crystal, but is taken as 40% of the correction, and at least 0.25 eV.", "The compact d levels of Ti converge very slowly with the basis in GW, so where they form a band edge, the gap rests on the DFT code's correction for that basis, and may be off by a few tenths of an eV. Its accuracy isn't established for Ti, where the error may be larger.", "Spin–orbit coupling changes r²SCAN's gap by under 0.02 eV.", "As is usual, this G₀W₀ takes only the self-energy's diagonal, and linearises the quasiparticle equation. The weights Z are from the runs without the basis correction.", "The DFT code gives the quasiparticle levels and their correction for the basis, and our own scripts extrapolate them in k-points and interpolate them onto a denser mesh of k-points."]}, "run_times": {"this_property": ["G₀W₀@r²SCAN quasiparticle energies with their ground state, 2 runs (6 atoms, 178 bands, 100 eV screening cutoff): 12 s (45 k-points) and 28 s (108 k-points) on 4 vCPUs (Intel Xeon).", "r²SCAN single point with band energies (6 atoms, 128 k-points, bands at 34 k-points): 5 s on 4 vCPUs (Intel Xeon Platinum 8375C).", "G₀W₀@r²SCAN quasiparticle energies without the basis correction, with their ground state (6 atoms, 108 k-points, 178 bands, 100 eV screening cutoff): 37 s on 4 vCPUs (Intel Xeon).", "G₀W₀@r²SCAN quasiparticle energies with the basis correction, with their ground state (6 atoms, 108 k-points, 139 bands, 100 eV screening cutoff): 40 s on 4 vCPUs (Intel Xeon).", "r²SCAN+SOC single point with band energies (6 atoms, 128 k-points, with a search for the band edges over many further k-points): 11 s on 4 vCPUs (Intel Xeon 6975P-C).", "Together these used 8.9 vCPU-minutes."]}}